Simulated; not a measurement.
{"formula": "Y3Ge2", "space_group": "P4/mbm", "property": "optical response and colour of a metal", "method": {"name": "r²SCAN", "program": "dft", "known_error": "In our tests on 21 metals, its reflectance near 633 nm missed the measured one by 4 percentage points in the median, but by 19 to 28 in copper, TiN and AuAl₂, and in an earlier test by 38 in VN."}, "notes": ["The spectrum is that of independent particles, without local fields or spin–orbit coupling. The free electrons' damping isn't calculated, but taken as 0.1 eV. The transitions between bands are smeared by 0.1 eV, and their lifetimes, which would smooth peaks and dips, are left out.", "A reflectance is a flat surface's at normal incidence, and the colour is that of its mirror reflection in daylight. They and ε are means over polarisations. The film is free-standing and has that mean ε, and the sunlight is AM1.5G. The sphere is far smaller than the wavelength, and a value for a range is a mean over photon energy. The dip is the lowest clear local minimum from 390 to 750 nm, and its place is only rough.", "These are the figures of the magnetic order that is given, and can change much with that order. The plasma energy and colour can be far off if the moments are false.", "The lowest plasmon is taken as the first energy at which ε₁ rises through zero with an ε₂ under 2, or under 5 if that zero is sharp. The strongest peak of energy loss can lie far higher. Over 8 eV ε₁ often grazes zero, so the plasmon can be many eV wide, and another zero could have counted. Its energy hasn't been tested against measurement."], "caution": "The crystal's structure or ground state is in some doubt; see the notes after the results.", "values": {"unscreened_plasma_energy_of_free_electrons_eV": 2.4, "least_unscreened_plasma_energy_over_polarisations_eV": 1.74, "polarisation_of_plasmon_and_onset": "across c", "lowest_plasmon_eV": 14.73, "interband_onset_eV": null, "reflectance_percent": {"450 nm": 46, "550 nm": 46, "633 nm": 44, "650 nm": 43}, "permittivity_at_633_nm": {"ε1": 8.8, "ε2": 16}, "dip_in_reflectance": {"wavelength_nm": 680, "reflectance_percent": 42}, "interband_ε2": {"0.5 eV": 23, "0.75 eV": 26, "1 eV": 23, "1.25 eV": 17, "1.5 eV": 17, "2 eV": 16, "3 eV": 10, "5 eV": 9.7}, "colour_CIELAB": {"L*": 74, "a*": -3, "b*": 1, "C*": 3}, "sunlight_absorbed_by_an_opaque_piece_percent": 53, "daylight_through_a_10_nm_film_percent": 27, "width_of_hyperbolic_range_eV": 0.0, "absorption_of_a_small_sphere_in_water_um2_per_um3": {"400 to 700 nm": 16, "700 to 1350 nm": 6.0}, "mean_interband_ε2_from_800_to_2500_nm": 21}, "structure": {"cell": {"a": 7.587, "c": 4.255}, "sites": [["Y", "2a", 0, 0, 0], ["Y", "4h", 0.1726, 0.6726, 0.5], ["Ge", "4g", 0.376, 0.876, 0]], "relaxed_in": "r²SCAN", "starting_structure": "a calculated one from the Alexandria database"}, "ground_state": {"method": "r²SCAN", "program": "dft", "energy_above_hull_meV_per_atom": 80, "magnetic_order": "ferromagnetic", "kind_of_order_is_decided_in_this_method": false}, "notes_on_the_results": {"notes": ["The free electrons' plasma energy is 2.40 eV (2.7 across c and 1.7 along c). The plasmon is given for light polarised across c, where the crystal conducts best. That polarisation's ε₁ first rises through zero at 0.51 eV, but with an ε₂ of 28 that is too damped to count as a plasmon. The lowest zero that is sharp, or has little loss, is the plasmon at 14.73 eV.", "Up to 8 eV, the mean ε₂ of the transitions between bands has local peaks of 27 at 0.8 eV, 17 at 2.3 eV and 12 at 4.0 eV. For light polarised across c, the ε₂ of the transitions between bands is already over 1 at 0.3 eV, the lowest energy that is looked at, so no onset is given. A clear window, in which it stays under 1 just above the plasmon, is looked for only where the plasmon lies under 5 eV.", "At 633 nm, depending on the polarisation, it reflects 43% across c and 47% along c, a contrast of 3 points by the unrounded values.", "The absorption of a small sphere of it in water has no strong, clear peak between 0.5 and 5 eV, but rises to 51 μm² per μm³ by 5 eV. The sphere's plasmon needs ε₁ near −3.5 and a small ε₂.", "From 2.41 eV to 3.00 eV, ε₁ is negative for one polarisation and positive for another, and that is the widest of several such stretches. But to count as hyperbolic it has to be larger in size than ε₂ in both, and no such range is 0.05 eV wide. Within that stretch it comes nearest at 2.80 eV, where ε is −0.84 + 12i across c and 3.6 + 13i along c.", "The remaining notes are on the crystal's structure and ground state.", "The magnetic order is undecided, since a rougher run with opposed spins, which are slight within the atomic spheres, ended near or below parallel spins and wasn't followed up. DFT often gives a metal weak moments that the real one lacks, so this one's may not be real."]}, "run_times": {"this_property": ["r²SCAN single point with independent-particle optics (10 atoms, 350 k-points, 99 empty bands, spin-polarised): 13 min on 16 vCPUs (AMD EPYC)."]}}